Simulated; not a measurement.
{"formula": "Ti10Sn7", "space_group": "P-31m", "property": "magnetic moments under pressure", "method": {"name": "r²SCAN, from cells of slightly less and more volume with the shape and atoms relaxed, at 0 K", "program": "dft", "known_error": "In our tests of r²SCAN on three strongly magnetic metals, the net moment's fall with pressure was within 12% of the measured one in two of them, but three times too small in YFe₂, and in 29 crystals whose d ln m/d ln V was 1 or more, another meta-GGA found no magnetic order in half, and typically differed by a factor of two in the rest."}, "notes": ["The values leave out spin–orbit coupling."], "caution": "The crystal's structure or ground state is in some doubt; see the notes after the results.", "values": {"log_moment_slope_with_log_volume": 8.18, "hydrostatic_bulk_modulus_GPa": 108}, "structure": {"cell": {"a": 8.2, "c": 5.589}, "sites": [["Ti", "2c", "1/3", "2/3", 0], ["Ti", "2d", "1/3", "2/3", 0.5], ["Ti", "6k", 0.2714, 0, 0.2684], ["Sn", "1a", 0, 0, 0], ["Sn", "6k", 0.3856, 0, 0.7562]], "relaxed_in": "r²SCAN", "starting_structure": "a guess, made by putting other elements into another crystal's structure, and relaxing or resizing it with learned potentials"}, "ground_state": {"method": "r²SCAN", "program": "dft", "energy_above_hull_meV_per_atom": 1, "magnetic_order": "antiferromagnetic", "kind_of_order_is_decided_in_this_method": false}, "notes_on_the_results": {"notes": ["With 2% less and more volume (steps of 0.02 in ln V), and the shape and atoms relaxed, in the same magnetic order, the pressure changes by +2.27 and −2.06 GPa, which is a bulk modulus of 108 GPa. Each 1% of volume changes a by 0.32% and c by 0.35%.", "The integral of the spin density's size, which is 0.20 μB per atom, changes by −15.66% when squeezed and by +17.08% when stretched, so d ln m/d ln V is 8.18.", "The remaining notes are on the crystal's structure and ground state.", "The magnetic order is undecided, since the lowest states are too close to rank with confidence. DFT often gives a metal weak moments that the real one lacks, so this one's may not be real.", "In its magnetic order, a distortion shifts atoms by up to 0.02 Å, which is averaged out in the structure that is given."]}, "run_times": {"this_property": ["r²SCAN relaxation in a fixed cell, 5 runs (34 atoms, 180 k-points, spin-polarised): from 2.0 min (4 steps) to 7.0 min (5 steps) on 16 vCPUs, summing to 20 min."]}}